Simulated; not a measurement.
{"formula": "CuC2NH2Br", "space_group": "P-1", "property": "electronic permittivity and Born charges", "method": {"name": "HSE06 perturbation theory, with the ions held, on the structure from r²SCAN+rVV10", "program": "dft", "known_error": "In our tests of HSE06 on 19 crystals without moments, the electronic permittivity was typically 2% from the measured one, and at worst 35% too low, but no tested crystal was molecular or hydrogen-bonded."}, "notes": ["The indices and the reflectance, at normal incidence, hold well below the gap and above the vibrations, and the polarisability is by Clausius and Mossotti's relation. A single permittivity is a mean over directions, and the single index and the reflectance follow from the mean electronic permittivity. The principal indices are listed lowest first, and the birefringence is their spread.", "Tensors have x along a and y in the plane of a and b, and a Born tensor is that of the atom at its site's listed position, with a row for each direction of the field. An element's sites are numbered in the structure's order.", "The structure's stability wasn't tested in HSE06.", "The remaining notes are on the crystal's structure and ground state.", "r²SCAN binds monovalent Cu in halides too weakly against divalent Cu and the metal, by 0.3 to 0.5 eV for each Cu atom in our tests against measurement. So it makes the real CuCl, CuBr and CuI unstable, and halides with less Cu too stable.", "r²SCAN+rVV10 puts Cu's and Ag's filled d levels too high, so such a compound's gap is typically 0.6 to 1.1 eV too narrow, and can close."], "caution": "Some of these results are doubtful; see the notes after them.", "structure": {"cell": {"a": 3.772, "b": 6.897, "c": 7.734, "alpha": 109.03, "beta": 99.26, "gamma": 95.76}, "sites": [["Cu", "2i", 0.1986, 0.443, 0.3728], ["C", "2i", 0.1148, 0.8262, 0.0098], ["C", "2i", 0.1887, 0.0068, 0.1643], ["N", "2i", 0.0746, 0.1826, 0.1561], ["H", "2i", 0.2102, 0.6857, 0.0181], ["H", "2i", 0.3403, 0.0117, 0.2976], ["Br", "2i", 0.2698, 0.3325, 0.6508]], "relaxed_in": "r²SCAN+rVV10", "starting_structure": "a measured one from the Crystallography Open Database"}, "values": {"electronic_permittivity": 3.61, "refractive_index": 1.9, "principal_refractive_indices": [1.779, 1.921, 1.99], "birefringence": 0.212, "reflectance_below_the_gap": 0.096, "electronic_polarisability_Å3_per_formula_unit": 10.3, "electronic_permittivity_tensor": [[3.23, -0.12, 0.12], [-0.12, 3.73, 0.15], [0.12, 0.15, 3.86]], "born_charges_e": [{"site": "Cu", "mean": 0.78, "tensor": [[1.08, -0.03, -0.02], [0.06, 0.73, -0.31], [0.05, -0.27, 0.53]]}, {"site": "C1", "mean": 0.04, "tensor": [[0.12, -0.14, -0.24], [0.04, 0.42, 0.5], [-0.04, -0.28, -0.42]]}, {"site": "C2", "mean": 0.0, "tensor": [[0.09, 0.21, 0.21], [0.15, -0.44, -0.52], [-0.04, 0.23, 0.36]]}, {"site": "N", "mean": -0.15, "tensor": [[-0.42, -0.05, 0.09], [-0.18, -0.01, 0.03], [0.07, 0.05, -0.02]]}, {"site": "H1", "mean": 0.15, "tensor": [[0.15, 0.01, 0], [0.01, 0.08, -0.08], [-0.01, 0.04, 0.24]]}, {"site": "H2", "mean": 0.18, "tensor": [[0.15, -0.03, -0.04], [-0.02, 0.24, 0.1], [-0.02, 0, 0.15]]}, {"site": "Br", "mean": -1.01, "tensor": [[-1.16, 0.04, 0], [-0.05, -1.02, 0.28], [-0.01, 0.24, -0.84]]}]}, "ground_state": {"method": "r²SCAN+rVV10", "program": "dft", "energy_above_hull_meV_per_atom": 209, "magnetic_order": "none"}, "notes_on_the_results": {"notes": ["Light that passes straight through the layers has indices of 1.794 and 1.990, which differ by 0.197.", "Where the gap without exact exchange is narrow or closed, as it is here, HSE06's electronic permittivity can be far off."]}, "run_times": {"this_property": ["HSE06 single point (14 atoms, 54 k-points): 10 s on 16 vCPUs (AMD EPYC).", "HSE06 DFPT permittivity and Born charges with their ground state (14 atoms, 54 k-points, further k-points of its own for the field's response): 2.4 min on 16 vCPUs (AMD EPYC).", "Together these used 41 vCPU-minutes."]}}